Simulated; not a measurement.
{"formula": "FeGe2", "space_group": "I4/mcm", "property": "relaxed structure and ground state", "method": {"name": "MS2", "program": "VASP 6.6.1", "in_general": "The crystal is relaxed with density functional theory in VASP, a plane-wave PAW code, using MS2, a meta-GGA functional, with spin. DFT starts from a learned potential's guess (PET-MAD or PET-OMat) where that lies near the starting structure, and from the starting structure too where the guess goes far. A few collinear magnetic orders are tried wherever a moment survives, and the relaxation keeps the starting symmetry unless such an order lowers it. All this is at 0 K, for perfectly ordered crystals, without zero-point energy, spin–orbit coupling, a Hubbard U or long-range dispersion forces. VASP gives the energies, forces and stresses, and our own optimiser moves the atoms and the cell, with the stress corrected for the finite cutoff. In our tests, runs on one structure settled in states up to 0.17 eV per atom apart, and volumes were up to 8% too small.", "caveats": ["In our tests on magnetic metals, MS2's runs in VASP on one structure settled in states up to 0.17 eV per atom apart."]}, "structure": {"cell": {"a": 5.838, "c": 4.839}, "sites": [["Fe", "4a", 0, 0, 0.25], ["Ge", "8h", 0.1552, 0.6552, 0]], "relaxed_in": "MS2", "starting_structure": "a calculated one from the Materials Project", "before_relaxation": {"space_group": "I4/mcm", "cell": {"a": 5.919, "c": 4.903}, "sites": [["Fe", "4a", 0, 0, 0.25], ["Ge", "8h", 0.1549, 0.6549, 0]]}}, "values": {"volume_Å3_per_atom": 13.74, "density_g_per_cm3": 8.1, "formation_energy_eV_per_atom": -0.12, "band_gap_eV": 0.0, "magnetic_order": "antiferromagnetic", "net_spin_moment_μB_per_formula_unit": 0.0, "largest_atomic_spin_moment_μB": 1.38}, "notes_on_the_results": {"notes": ["Relaxed FeGe₂: space group I4/mcm, 6 atoms in the primitive cell, 13.74 Å³ per atom, 8.10 g/cm³", "Neighbours: Fe has 2 Fe at 2.42 Å and 8 Ge at 2.52 Å. Ge has 4 Fe at 2.52 Å and 3 Ge (1 at 2.56 and 2 at 2.88 Å).", "Formation energy: −0.120 eV per atom, from ferromagnetic bcc Fe (space group Im-3m) and Ge (space group Fd-3m).", "Magnetism: antiferromagnetic, with no net moment. Spins are parallel out to 2.42 Å, and opposed in half of the Fe–Fe pairs at 4.13 Å and in half at 4.78 Å. The spins form alternating (110) layers, 4.1 Å apart. The moments within atomic spheres, whose radii are about 0.4 of each atom's shortest bond and so grow with it, are Fe ±1.38; Ge ±0.04 and 0.00 μB.", "This is the lowest state found from 19 collinear starts. On the structure relaxed from parallel spins, rougher runs with fewer k-points give the states these energies in meV per Fe, by the share of Fe–Fe pairs that are opposed: this order (none at 2.43 Å, half at 4.13 Å and all at 5.84 Å), −5.9; none at 2.43 Å, half at 4.13 Å and half at 5.84 Å, −4.7; none at 2.43 Å, 3/4 at 4.13 Å and half at 5.84 Å, −4.1; none at 2.43 Å, all at 4.13 Å and none at 5.84 Å (1.0 μB on Fe), −2.8; parallel, 0; all at 2.43 Å, all at 4.13 Å and none at 5.84 Å, +311. With each relaxed and with the full k-points, this state lies 12.0 meV per Fe below parallel spins. The list leaves out further states, from −0.7 up.", "Band gap (MS2): none, so it is a metal. The density of states at the Fermi level, averaged over about 0.1 eV, is 0.30 per eV per atom."]}, "run_times": {"this_calculation": ["VASP, MS2 single point, 13 runs (light settings): from 2.0 min (6 atoms, 7×7×7 k-mesh) to 63 min (12 atoms, 144 k-points, spin-polarised) on 4 vCPUs, summing to 2.7 h.", "VASP, MS2 single point, 14 runs (spin-polarised): from 4.1 min (6 atoms, 576 k-points) to 35 min (24 atoms, 96 k-points, light settings) on 16 vCPUs (AMD EPYC), summing to 3.6 h.", "The learned potential PET-OMat, finite-difference Hessian to precondition DFT's relaxation, 6 runs: from 6 s (6 atoms) to 13 s (12 atoms) on 4 vCPUs (AMD EPYC), summing to 62 s.", "VASP, MS2 relaxation, 6 runs (spin-polarised): from 12 min (6 atoms, 6×6×6 k-mesh, 3 steps) to 66 min (12 atoms, 150 k-points, 4 steps) on 16 vCPUs (AMD EPYC), summing to 3.6 h.", "VASP, MS2 single point with band energies (12 atoms, 288 k-points, bands at 178 k-points, spin-polarised): 54 min on 16 vCPUs (AMD EPYC).", "Together these used 140 vCPU-hours."]}}